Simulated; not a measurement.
{"formula": "SiS2", "space_group": "P2_1/c", "property": "point defect", "of": {"defect": "S vacancy", "site": ["S", "4e", 0.2521, 0.1412, 0.4903]}, "method": {"name": "DD-RSH-CAM supercell at one k-point, with the atoms held where r²SCAN+rVV10 left them after a search in PBEsol, and corrected for its size", "program": "VASP 6.6.1, with our DFT code for the band gap and the permittivities, and pydefect 0.10.1 for the correction", "known_error": "Seven anion vacancies' levels were 0.2 eV from measured ones on average."}, "notes": ["Charges from +2 to −2 were calculated, in a supercell of 48 atoms whose images lie 10.8 Å apart. There, at one mean-value k-point, away from Γ, VASP relaxed 15 defect structures with PBEsol, and then, with r²SCAN+rVV10, the best at each charge that the defect held. A relaxation stops, often at its first step in the second functional, once it is predicted to gain under 4 meV more in the first or 8 meV in the second, and that gain is counted. One that runs out of steps may have up to 50 meV left. The size correction (after Kumagai and Oba) uses a static permittivity of 4.1 to 6.7 by axis. Of two sites it is on the one that is lowest at a charge of +2, by 0.57 eV in PBEsol. Its other charges were started only there, and on another site its levels may differ.", "Only the nearest neighbours are listed, so longer bonds may be left out.", "The remaining notes are on the crystal's structure and ground state.", "The gap in r²SCAN+rVV10 is typically 20 to 30% too narrow, by our tests."], "caution": "Some of these results are doubtful; see the notes after them.", "structure": {"cell": {"a": 6.192, "b": 7.814, "c": 5.843, "beta": 103.78}, "sites": [["Si", "4e", 0.1223, 0.1352, 0.1171], ["S", "4e", 0.2286, 0.6065, 0.5115], ["S", "4e", 0.2521, 0.1412, 0.4903]], "relaxed_in": "r²SCAN+rVV10", "starting_structure": "a calculated one from the Materials Project"}, "values": {"host_band_gap_eV": 4.95, "stable_charges": [2, 0, -1, -2], "transition_levels": [{"charges": "+2/0", "above_valence_band_eV": 1.35, "below_conduction_band_eV": 3.61}, {"charges": "0/-1", "above_valence_band_eV": 4.24, "below_conduction_band_eV": 0.72}, {"charges": "-1/-2", "above_valence_band_eV": 4.77, "below_conduction_band_eV": 0.18}]}, "ground_state": {"method": "r²SCAN+rVV10", "program": "our DFT code", "energy_above_hull_meV_per_atom": 0, "magnetic_order": "none"}, "notes_on_the_results": {"notes": ["VASP then ran DD-RSH-CAM on five of the defect's structures and on the perfect cell, with the atoms held. Those are the states that were stable in r²SCAN or might become so, and the hybrid hasn't tested any other charge. The valence-band top is the perfect cell's highest level, moved by r²SCAN's step from its k-point to the true top, and the gap of 5.0 eV is DD-RSH-CAM's by our DFT code. DD-RSH-CAM's share of exact exchange falls from 100% at short range to 23% at long range, which is the inverse of the crystal's electronic permittivity, and is half way between at 0.4 Å.", "As the Fermi level rises through the gap, the defect's charge goes from +2 to 0, then −1, then −2. (+2/0) lies 1.35 eV above the valence-band top and 3.61 eV below the conduction-band bottom. It takes more than one electron at once (negative U), and there the charge +1 lies 1.13 eV higher. (0/−1) lies 4.24 eV above the valence-band top and 0.72 eV below the conduction-band bottom. (−1/−2) lies 4.77 eV above the valence-band top and 0.18 eV below the conduction-band bottom.", "Counting from the valence-band top, the study from r²SCAN+rVV10's energies, in HSE06's gap of 4.1 eV, has (+2/0) at 0.78 eV; (0/−1) at 3.57 eV. That puts (+2/0) 3.30 eV and (0/−1) 0.52 eV below HSE06's conduction-band bottom.", "At a charge of +2, one Si atom nearby moves 1.6 Å away from the site, and then has 4 S at 2.10 to 2.35 Å, while one other Si atom moves 1.3 Å away from the site. At a charge of 0, its 2 nearest Si (at first 2.13 Å away) move about 0.2 Å inwards. At a charge of −1, with one unpaired electron and 79% of the atoms' spin on two Si and one S, its 2 nearest Si (at first 2.13 Å away) move by 0.1 to 0.4 Å inwards. At a charge of −2, its 2 nearest Si (at first 2.13 Å away) move by up to 0.5 Å inwards.", "That near the conduction-band bottom, and at so high a charge, (−1/−2) may not lie in the gap at all, given the error of the correction for the cell's size."]}, "run_times": {"this_property": ["Our DFT code, r²SCAN DFPT permittivity and Born charges with their ground state (12 atoms, 36 k-points, further k-points of its own for the field's response): 23 s on 4 vCPUs (AMD EPYC 9R45).", "Our DFT code, RPA@r²SCAN dielectric matrix at one q-point with its ground state (12 atoms, 3 k-points, 1,146 empty bands, 150 eV screening cutoff): 27 s on 16 vCPUs (Intel Xeon).", "Our DFT code, DD-RSH-CAM single point (12 atoms, 20 k-points): 23 s on 16 vCPUs (AMD EPYC).", "Our DFT code, DD-RSH-CAM's screened stand-in single point with band energies (12 atoms, 20 k-points, bands at 5 k-points): 2.2 min on 16 vCPUs (Intel Xeon).", "Our DFT code, r²SCAN single point, 2 runs (12 atoms): 7 s (36 k-points) and 8 s (150 k-points) on 4 vCPUs.", "Our DFT code, r²SCAN single point with band energies, 3 runs (12 atoms): from 8 s (36 k-points, bands at 20 k-points) to 20 s (36 k-points, bands at 109 k-points) on 4 vCPUs (Intel Xeon), summing to 38 s.", "Our DFT code, HSE06 single point with band energies (12 atoms, 20 k-points, bands at 5 k-points): 48 s on 16 vCPUs (AMD EPYC).", "Our DFT code, r²SCAN DFPT Γ-point phonons, permittivity and Born charges with their ground state (12 atoms, 36 k-points, further k-points of its own for the field's response): 50 s on 4 vCPUs (Intel Xeon 6975P-C).", "pydefect, finite-size charge corrections, 19 runs: 2 to 3 s each on 4 vCPUs, summing to 46 s.", "Its runs, timed or not, include those on the perfect crystal, and the semilocal search for the defect's structures."]}}